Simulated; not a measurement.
{"material": "HfO2 with In on 3.12% of the cation sites and Nb on 3.12% of the cation sites, stress-free", "series": ["Fluorite oxides with 1 In on cation sites and 1 Nb on cation sites, in a cell of 32 formula units, stress-free: the host changes", "HfO2 with 1 X on cation sites and 1 Nb on cation sites, in a cell of 32 formula units, stress-free: the element X changes", "HfO2 with n In on cation sites and n Nb on cation sites, in a cell of 32 formula units, stress-free: the number n changes"], "method": "Plane-wave PAW DFT in our DFT code, with static nuclei, in a neutral periodic cell of 32 formula units, Hf30InNbO64. Structures were searched with the learned potential PET-MAD, which also proposed the steps, and relaxed on r²SCAN+rVV10's forces at the k-point (¼, ¼, ¼). Values in r²SCAN, PBEsol and LDA are each relaxed again in that functional, on its own lattice, and HSE06's are single points on the r²SCAN+rVV10 structures. Energies, gaps and charges are taken on four k-points that include Γ, after a search for lower electronic states, which also tries spin in the main method, and in the others if the gap is narrow. A gap is between the last filled and the first empty level there, a defect's included. The smooth cutoff is centred at 570 eV, or 510 eV in HSE06. The cell's edges are free and its angles held. The polar phase's long axis is a, its polar and spacer layers alternate along b, and its polar axis is c. Space groups are those of the pure oxides. The starting state was tested for a plateau by relaxing its atoms further, towards 0.001 eV/Å, and then its cell if they moved, and any fall of over 0.5 meV per formula unit was kept. The reversed states and any minimum on a route weren't tested so. The cations are in one fixed quasi-random arrangement. Coordinations are Hoppe's effective ones, with their weighted bond lengths. The dopants' and vacancies' sites aren't searched again in the reversed state, so it can differ in energy. Uniform reversal is a climbing elastic band on which the rows of anions along c are held in step, as is the ions' net shift along a and b. The atoms are otherwise free. A barrier is its top over the starting state. That top wasn't tested for a second unstable direction, so a lower way may lie beside it. The polarisation is half the charge that a reversal moves along c, by Berry phases. Those phases, and the images' and the reversed state's energies, are at (¼, ¼, ¼). The steepest slope is the field along c at which the band's own path would run downhill throughout. Nothing is relaxed in a field, so it only estimates the intrinsic coercive field. Real films switch by nuclei and moving walls, at lower fields. The free path holds no atoms, and its barrier depends on the cell's size. It was searched with PET-MAD, on which its way between the saddles rests. The other methods have only the saddle that is highest in the main one.", "known_errors": ["The checks against measurements give mean differences, for r²SCAN+rVV10 unless another method is named. Our marks were set beforehand. A value's is in brackets, and changes between compositions or stresses have to be within 50% of their size, with 80% going the right way.", "The polarisation by the tetragonal route, against spontaneous ones inferred from Y-doped HfO2 films: 12% off on 3 values (mark 20%). This met our marks.", "That polarisation, against √3 times the remanent one of (111) HfO2 films with Ce, Y or Zr: 2.1 times as large on 5 values (mark 20%); the changes are 46% off; 2 of 2 go the right way. This missed our marks. A remanent value counts only the part of a film that is polar and switches.", "The steepest slope of a uniform reversal's energy against its polarisation, on the route where it's least, against the coercive fields along c of (111) HfO2 films with Ce, Y or Zr: 7.7 times as large on 5 values (mark 50%). This missed our marks. Films switch by nuclei and moving walls.", "Barriers have no measured values. Other dopants weren't checked, nor the effects of vacancies or strain.", "VASP's r²SCAN+rVV10 differs by 4% on 22 barriers (of 74 meV per formula unit on average).", "In undoped crystals, on 24 barriers (of 106 meV per formula unit on average), the differences from the RPA are 5% for r²SCAN+rVV10, 7% for r²SCAN, 5% for PBEsol, 9% for LDA and 12% for HSE06.", "The free path is searched twice, the second time harder, and the lower sound one is kept. ", "Our DFT code warns that the Berry phases' mesh is coarse, but 2×2×4 k-points changed 15 polarisations by 0.3% at most.", "Another quasi-random arrangement of the dopants changed 48 uniform barriers by 11% on average, and 37 meV per formula unit at most."], "starting_state": {"r²SCAN+rVV10": {"a_b_c_A": [5.232, 5.017, 5.045], "volume_per_cation_site_A3": 33.11, "by_element": {"In": {"coordination": 6.7, "bond_A": 2.196, "bader_charge_e": 2.04}, "Hf": {"coordination": 6.8, "bond_A": 2.131, "bader_charge_e": 2.73}, "Nb": {"coordination": 6.5, "bond_A": 2.045, "bader_charge_e": 2.88}, "O": {"coordination": 3.4, "bond_A": 2.128, "bader_charge_e": -1.36}}, "mean_anion_shifts_from_fluorite_A": {"tetragonal_along_a": 0.353, "polar_along_c": 0.285, "antipolar_along_c": 0.286}}, "gap_eV": {"r²SCAN+rVV10": 3.53, "HSE06": 4.64}}, "uniform_reversal": {"by the tetragonal structure": {"motion": "The threefold oxygens go back through their fluorite sites, and the same layers end polar.", "barrier_meV_per_formula_unit": {"r²SCAN+rVV10": 79.0, "r²SCAN": 78.1, "PBEsol": 73.6, "LDA": 74.1, "HSE06": 71.7}, "polarisation_uC_per_cm2": {"r²SCAN+rVV10": 53.8, "r²SCAN": 51.9, "PBEsol": 54.3, "LDA": 56.9}, "steepest_slope_as_a_field_there_and_back_MV_per_cm": {"r²SCAN+rVV10": [18.4, 17.9], "r²SCAN": [17.3, 16.8], "PBEsol": [17.1, 16.7], "LDA": [18.1, 18.2]}, "reversed_state's_energy_meV_per_formula_unit": {"r²SCAN+rVV10": -0.7, "r²SCAN": -0.8, "PBEsol": -0.7, "LDA": -0.6}, "r²SCAN+rVV10": {"tetragonal_minimum": "yes", "anions'_mean_travel_against_the_cations_A": 0.57, "effective_charge_of_an_anion_over_that_travel_e": -1.95, "images": {"charge_switched_uC_per_cm2": [0.0, 7.2, 14.2, 21.1, 28.7, 36.3, 54.0, 71.7, 78.5, 86.0, 93.3, 100.5, 107.7], "energy_meV_per_formula_unit": [0.0, 9.7, 32.8, 58.1, 74.7, 78.8, 74.3, 79.0, 75.3, 58.7, 32.8, 9.3, -0.7], "largest_force_left_eV_per_A": 0.03}}, "top": {"r²SCAN+rVV10": {"a_b_c_A": [5.209, 5.052, 5.053], "volume_per_cation_site_A3": 33.24, "by_element": {"In": {"coordination": 5.9, "bond_A": 2.173, "bader_charge_e": 2.03}, "Hf": {"coordination": 6.3, "bond_A": 2.125, "bader_charge_e": 2.74}, "Nb": {"coordination": 4.5, "bond_A": 1.936, "bader_charge_e": 2.85}, "O": {"coordination": 3.1, "bond_A": 2.118, "bader_charge_e": -1.36}}, "mean_anion_shifts_from_fluorite_A": {"tetragonal_along_a": 0.298, "polar_along_c": -0.087, "antipolar_along_c": -0.057}}, "gap_eV": {"r²SCAN+rVV10": 3.82, "HSE06": 4.93}}}, "with the layers changing roles": {"motion": "The spacer layers turn polar as the polar ones turn into spacers. Halfway is the Pbcn structure, or the tetragonal one where the antipolar shift vanishes.", "barrier_meV_per_formula_unit": {"r²SCAN+rVV10": 82.7, "r²SCAN": 55.7, "PBEsol": 80.1, "HSE06": 41.2}, "HSE06_along_the_band": {"about": "The r²SCAN+rVV10 top is image 8, where the start is 0. HSE06 was run on each inner image whose r²SCAN+rVV10 energy over the start is positive and exceeds 80% of HSE06's at that top, and its highest counts as its top. Its own path wasn't relaxed.", "energy_by_image_meV_per_formula_unit": {"2": 27.8, "3": 41.0, "4": 37.4, "5": 9.4, "6": -13.4, "7": 9.4, "8": 37.9, "9": 41.2, "10": 28.2}}, "another_way": "In r²SCAN+rVV10 this band keeps an antipolar shift halfway, as the Pbcn structure does. A second band to the same state, begun by the tetragonal structure, has a barrier of 80.8 meV per formula unit.", "polarisation_uC_per_cm2": {"r²SCAN+rVV10": 53.8, "r²SCAN": 51.9, "PBEsol": 54.3, "LDA": 56.8}, "steepest_slope_as_a_field_there_and_back_MV_per_cm": {"r²SCAN+rVV10": [15.6, 15.5], "r²SCAN": [19.1, 17.9], "PBEsol": [15.0, 14.9], "LDA": [20.0, 20.1]}, "reversed_state's_energy_meV_per_formula_unit": {"r²SCAN+rVV10": -0.1, "r²SCAN": -0.1, "PBEsol": -0.1, "LDA": -0.2}, "antipolar_shift_near_halfway_A": {"r²SCAN+rVV10": 0.4, "r²SCAN": 0.41, "PBEsol": 0.4, "LDA": 0.39}, "r²SCAN+rVV10": {"anions'_mean_travel_against_the_cations_A": 0.57, "effective_charge_of_an_anion_over_that_travel_e": -1.95, "images": {"charge_switched_uC_per_cm2": [0.0, 10.0, 20.7, 30.3, 38.6, 48.2, 53.9, 59.6, 69.2, 77.4, 86.6, 97.7, 107.7], "energy_meV_per_formula_unit": [0.0, 15.0, 48.4, 73.7, 82.2, 69.7, 57.4, 69.7, 82.8, 74.1, 49.4, 15.1, -0.1], "largest_force_left_eV_per_A": 0.04}}, "top": {"r²SCAN+rVV10": {"a_b_c_A": [5.508, 4.99, 5.118], "volume_per_cation_site_A3": 35.17, "by_element": {"In": {"coordination": 5.9, "bond_A": 2.152, "bader_charge_e": 2.03}, "Hf": {"coordination": 5.8, "bond_A": 2.086, "bader_charge_e": 2.74}, "Nb": {"coordination": 5.5, "bond_A": 1.982, "bader_charge_e": 2.9}, "O": {"coordination": 2.9, "bond_A": 2.084, "bader_charge_e": -1.36}}, "mean_anion_shifts_from_fluorite_A": {"tetragonal_along_a": 0.482, "polar_along_c": -0.092, "antipolar_along_c": 0.313}}, "gap_eV": {"r²SCAN+rVV10": 3.99, "HSE06": 5.1}}}, "across the cation planes": {"motion": "The threefold oxygens go on through a plane of cations, by the Pbcm structure. That moves charge the opposite way to the other two routes.", "barrier_meV_per_formula_unit": {"r²SCAN+rVV10": 163.6, "r²SCAN": 177.2, "PBEsol": 163.6, "LDA": 159.4, "HSE06": 194.4}, "polarisation_uC_per_cm2": {"r²SCAN+rVV10": 68.2, "r²SCAN": 69.5, "PBEsol": 67.9, "LDA": 67.4}, "steepest_slope_as_a_field_there_and_back_MV_per_cm": {"r²SCAN+rVV10": [17.6, 17.8], "r²SCAN": [18.5, 18.8], "PBEsol": [19.3, 20.5], "LDA": [19.4, 20.4]}, "reversed_state's_energy_meV_per_formula_unit": {"r²SCAN+rVV10": 0.0, "r²SCAN": 0.0, "PBEsol": 0.1, "LDA": 0.0}, "r²SCAN+rVV10": {"anions'_mean_travel_against_the_cations_A": 0.691, "effective_charge_of_an_anion_over_that_travel_e": -2.04, "images": {"charge_switched_uC_per_cm2": [0.0, 8.1, 19.1, 33.3, 50.0, 68.7, 87.1, 103.4, 117.3, 128.3, 136.5], "energy_meV_per_formula_unit": [0.0, 10.3, 43.8, 95.0, 143.4, 163.5, 143.1, 94.3, 43.5, 0.0], "largest_force_left_eV_per_A": 0.08}}, "top": {"r²SCAN+rVV10": {"a_b_c_A": [5.257, 4.971, 4.944], "volume_per_cation_site_A3": 32.29, "by_element": {"In": {"coordination": 5.9, "bond_A": 2.166, "bader_charge_e": 2.02}, "Hf": {"coordination": 6.2, "bond_A": 2.115, "bader_charge_e": 2.72}, "Nb": {"coordination": 5.7, "bond_A": 2.004, "bader_charge_e": 2.86}, "O": {"coordination": 3.1, "bond_A": 2.099, "bader_charge_e": -1.35}}, "mean_anion_shifts_from_fluorite_A": {"tetragonal_along_a": 0.37, "polar_along_c": 0.62, "antipolar_along_c": 0.619}}, "gap_eV": {"r²SCAN+rVV10": 3.76, "HSE06": 4.79}}}}, "easiest_uniform_route": {"r²SCAN+rVV10": "by the tetragonal structure or with the layers changing roles (within 2 meV)", "r²SCAN": "with the layers changing roles", "note": "r²SCAN+rVV10 counts the second band with the layers changing roles. The other methods have only the first bands."}, "lowest_free_path_found": {"search": "PET-MAD relaxed 14 paths, towards 3 reversed states. The one that was kept, by its r²SCAN+rVV10 top, began as the route across the cation planes, taken by single rows of oxygen. It has 4 high summits in PET-MAD, of which r²SCAN+rVV10 refined 1.", "barrier_meV_per_formula_unit": {"r²SCAN+rVV10": 59.8, "PBEsol": 59.0, "LDA": 59.1}, "PET-MAD": {"deepest_well_on_the_way_under_both_polar_states_meV_per_formula_unit": 11}, "r²SCAN+rVV10": {"barrier_eV_per_cell": 1.91, "barrier_over_the_lowest_uniform_one": 0.76, "rows_of_oxygen_at_the_top": {"under a fifth of the way": 0, "on their way": 2, "over four fifths of the way": 6}}, "top": {"r²SCAN+rVV10": {"a_b_c_A": [5.226, 4.989, 5.043], "volume_per_cation_site_A3": 32.86, "by_element": {"In": {"coordination": 6.8, "bond_A": 2.199, "bader_charge_e": 2.04}, "Hf": {"coordination": 6.6, "bond_A": 2.128, "bader_charge_e": 2.73}, "Nb": {"coordination": 6.4, "bond_A": 2.043, "bader_charge_e": 2.87}, "O": {"coordination": 3.3, "bond_A": 2.122, "bader_charge_e": -1.35}}, "mean_anion_shifts_from_fluorite_A": {"tetragonal_along_a": 0.318, "polar_along_c": 0.832, "antipolar_along_c": 0.828}}, "gap_eV": {"r²SCAN+rVV10": 3.74, "HSE06": 4.84}}}, "changes": {"from": "HfO2, stress-free", "the barrier to uniform reversal by the tetragonal structure, in meV per formula unit": {"r²SCAN+rVV10": -6.6, "r²SCAN": -6.5, "PBEsol": -6.2, "LDA": -4.8, "HSE06": -8.5, "methods_agree_on_the_sign": "yes"}, "the barrier to uniform reversal with the layers changing roles, in meV per formula unit": {"r²SCAN": -9.8, "HSE06": -10.8, "methods_agree_on_the_sign": "yes"}, "the barrier to uniform reversal across the cation planes, in meV per formula unit": {"r²SCAN+rVV10": -4.1, "r²SCAN": -4.8, "PBEsol": -6.9, "LDA": -6.8, "HSE06": -5.7, "methods_agree_on_the_sign": "yes"}, "the barrier on the lowest free path found, in meV per formula unit": {"r²SCAN+rVV10": -1.1, "PBEsol": -1.0, "LDA": -0.6, "methods_agree_on_the_sign": "too close to tell"}, "the polarisation that reverses by the tetragonal structure, in μC/cm²": {"r²SCAN+rVV10": -0.1, "r²SCAN": -0.3, "PBEsol": -0.1, "LDA": 0.0, "methods_agree_on_the_sign": "too close to tell"}, "the polarisation that reverses across the cation planes, in μC/cm²": {"r²SCAN+rVV10": 0.0, "r²SCAN": 0.2, "PBEsol": 0.2, "LDA": 0.0, "methods_agree_on_the_sign": "too close to tell"}}, "r²SCAN+rVV10_structure_at_the_top_by_the_tetragonal_structure": {"cell_A": [[10.418, 0.0, 0.0], [0.0, 10.104, 0.0], [0.0, 0.0, 10.106]], "fractional_positions": {"In": "0.9987 0.9964 0.0257", "Hf": "0.9972 0.0028 0.5233; 0.9971 0.2442 0.2688; 0.0059 0.2446 0.7766; 0.9949 0.4950 0.0239; 0.9928 0.5053 0.5269; 0.0011 0.7528 0.2740; 0.0076 0.7468 0.7818; 0.2556 0.0006 0.2731; 0.2541 0.0019 0.7782; 0.2453 0.2466 0.0272; 0.2453 0.2473 0.5272; 0.2526 0.4994 0.7770; 0.2514 0.7477 0.0252; 0.2399 0.7497 0.5255; 0.4958 0.0044 0.0241; 0.4916 0.0015 0.5248; 0.5078 0.2473 0.2770; 0.5024 0.2511 0.7747; 0.5028 0.5039 0.0205; 0.4974 0.5018 0.5253; 0.5081 0.7503 0.2711; 0.5012 0.7494 0.7710; 0.7543 0.9992 0.2725; 0.7542 0.0044 0.7739; 0.7428 0.2453 0.0230; 0.7465 0.2466 0.5259; 0.7577 0.5022 0.2739; 0.7557 0.5044 0.7739; 0.7473 0.7535 0.0190; 0.7459 0.7520 0.5262", "Nb": "0.2560 0.4997 0.2758", "O": "0.1503 0.1231 0.1561; 0.0985 0.1362 0.4049; 0.1490 0.1179 0.6497; 0.1066 0.1200 0.8999; 0.0932 0.3632 0.1361; 0.1659 0.3821 0.3865; 0.0924 0.3647 0.6334; 0.1552 0.3660 0.8877; 0.1620 0.6132 0.1575; 0.0968 0.6317 0.4058; 0.1479 0.6190 0.6538; 0.1041 0.6196 0.9082; 0.1037 0.8573 0.1363; 0.1533 0.8791 0.3910; 0.0886 0.8621 0.6339; 0.1614 0.8588 0.8796; 0.3987 0.1374 0.1445; 0.3503 0.1283 0.3975; 0.3969 0.1341 0.6458; 0.3526 0.1296 0.8978; 0.3385 0.3914 0.1442; 0.4096 0.3814 0.3887; 0.3444 0.3844 0.6409; 0.4041 0.3799 0.8944; 0.4063 0.6363 0.1380; 0.3429 0.6257 0.3875; 0.3971 0.6361 0.6363; 0.3538 0.6297 0.8904; 0.3485 0.8880 0.1354; 0.4052 0.8770 0.3873; 0.3399 0.8870 0.6354; 0.4066 0.8826 0.8869; 0.6462 0.1172 0.1453; 0.6001 0.1131 0.3949; 0.6462 0.1188 0.6455; 0.6005 0.1224 0.8959; 0.5898 0.3643 0.1338; 0.6621 0.3600 0.3811; 0.5924 0.3647 0.6338; 0.6552 0.3707 0.8857; 0.6564 0.6178 0.1398; 0.5964 0.6122 0.3884; 0.6476 0.6181 0.6420; 0.6027 0.6219 0.8905; 0.5965 0.8675 0.1329; 0.6569 0.8603 0.3815; 0.5903 0.8650 0.6321; 0.6538 0.8694 0.8831; 0.8915 0.1265 0.1454; 0.8488 0.1317 0.3932; 0.8997 0.1367 0.6416; 0.8487 0.1400 0.8868; 0.8422 0.3785 0.1335; 0.9143 0.3885 0.3810; 0.8395 0.3909 0.6289; 0.9077 0.3875 0.8790; 0.9087 0.6194 0.1549; 0.8472 0.6308 0.4011; 0.8976 0.6356 0.6513; 0.8535 0.6290 0.9011; 0.8464 0.8688 0.1462; 0.9055 0.8862 0.3870; 0.8395 0.8925 0.6308; 0.9006 0.8813 0.8847"}}, "run_times": ["tighter r²SCAN+rVV10 relaxations of the phases in our DFT code, 15 runs (96 atoms): 73 to 305 s each on 8 vCPUs (AMD EPYC, Intel Xeon).", "one route's r²SCAN+rVV10 relaxations and elastic bands in our DFT code, with starts and steps from PET-MAD, 4 runs (96 atoms): 694 to 2,018 s each on 8 vCPUs (AMD EPYC, Intel Xeon).", "a search for paths with PET-MAD, and its r²SCAN+rVV10 saddles in our DFT code, 2 runs (96 atoms): 1,503 to 2,284 s each on 8 vCPUs (Intel Xeon).", "r²SCAN+rVV10 single points in our DFT code, with a search for lower electronic states and Bader charges (96 atoms): 3,367 s on 8 vCPUs (Intel Xeon).", "the phases, bands and saddle relaxed again in r²SCAN, in our DFT code, with steps from PET-MAD (96 atoms): 5,620 s on 8 vCPUs (Intel Xeon).", "tighter r²SCAN relaxations of the phases in our DFT code (96 atoms): 515 s on 8 vCPUs (Intel Xeon).", "r²SCAN single points in our DFT code, with a search for lower electronic states (96 atoms): 1,585 s on 8 vCPUs (Intel Xeon).", "the phases, bands and saddle relaxed again in PBEsol, in our DFT code, with steps from PET-MAD (96 atoms): 2,102 s on 8 vCPUs (Intel Xeon).", "tighter PBEsol relaxations of the phases in our DFT code (96 atoms): 588 s on 8 vCPUs (Intel Xeon).", "PBEsol single points in our DFT code, with a search for lower electronic states (96 atoms): 252 s on 8 vCPUs (AMD EPYC).", "the phases, bands and saddle relaxed again in LDA, in our DFT code, with steps from PET-MAD (96 atoms): 2,004 s on 8 vCPUs (AMD EPYC).", "tighter LDA relaxations of the phases in our DFT code (96 atoms): 542 s on 8 vCPUs (Intel Xeon).", "LDA single points in our DFT code, with a search for lower electronic states (96 atoms): 338 s on 8 vCPUs (Intel Xeon).", "HSE06 single points in our DFT code, with a search for lower electronic states (96 atoms): 2,929 s on 16 vCPUs (AMD EPYC).", "r²SCAN+rVV10 single points in our DFT code, with a search for lower electronic states and Berry phases (96 atoms): 5,071 s on 8 vCPUs (Intel Xeon).", "r²SCAN single points in our DFT code, with a search for lower electronic states and Berry phases (96 atoms): 3,437 s on 8 vCPUs (AMD EPYC).", "PBEsol single points in our DFT code, with a search for lower electronic states and Berry phases (96 atoms): 928 s on 8 vCPUs (Intel Xeon).", "LDA single points in our DFT code, with a search for lower electronic states and Berry phases (96 atoms): 916 s on 8 vCPUs (Intel Xeon).", "r²SCAN+rVV10 single points in our DFT code, with a search for lower electronic states, 2 runs (96 atoms): 228 to 295 s each on 16 vCPUs (Intel Xeon 6975P-C, Intel Xeon Platinum 8488C).", "r²SCAN+rVV10 single points in our DFT code, with a search for lower electronic states (96 atoms): 480 s on 8 vCPUs (Intel Xeon).", "HSE06 single points in our DFT code, with a search for lower electronic states (96 atoms): 84 s on one H100."]}